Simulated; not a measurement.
{"material": "amorphous Ti₀.₉Ta₀.₁O₂.₀₅ on GaN", "family": "amorphous insulators on GaN and silicon carbide", "design": {"channel": "GaN", "host": "Ti", "guest": "Ta", "share": 0.1, "nitrogen": 0}, "what": "one periodic stack of amorphous Ti₀.₉Ta₀.₁O₂.₀₅ and GaN(0001), with two interfaces", "formula": "Ga120Ta4Ti32H18N120O83", "method": "Quenched from the melt with the learned potential PET-MAD, and partly relaxed in r²SCAN with the channel's inner planes held. The barriers use this stack's line-up, HSE06 edges for the channel, and dielectric-dependent PBE0 edges for the vibrating glass. The channel is two mirrored halves, whose backs are capped with hydrogen and face each other across a gap.", "check_against_measurements": {"summary": "Barriers for holes were compared with 18 photoemission values from three groups, mostly of simple oxides on GaN. A change of insulator within one group's values was 0.63 eV off, against 1.03 eV for predicting no change, but among the metal oxides alone it was hardly better than predicting no change. Barriers for electrons failed the same check (1.6 eV off, no better than no change), and oxynitrides, the interface's own dipole and the other properties are unchecked.", "properties": {"barrier for holes": {"bar": "missed, with an error in a change of 0.63 eV, where 0.5 was allowed and predicting no change gives 1.03", "least_change_taken_as_resolved": "0.65 eV"}}, "failed": {"barrier for electrons": "an error in a change of 1.63 eV, against a bar of 0.50 and 1.60 for predicting no change"}}, "known_limit": "Against 12 measured cases on GaN and SiC, ten of this method's conduction edges were within about 0.8 eV, as often high as low. MgO's was about 3 eV too low, and that of an oxide of Al and Ti 1.5 eV too high. So a change in the barrier for electrons between insulators was no better than predicting none.", "caveats": ["By our own rule, a cell is partly crystallised if its cations' strongest Bragg peak is over half a perfect crystal's. Glassy ones have 0.15 to 0.4 of it, and some lie between.", "The hybrid's gaps of these glasses can miss those of real films by about 2 eV either way. Silica's is 9.9 eV against a measured 8.9 (Afanas'ev and Stesmans, 2000), and MgO's barriers on GaN are 2.3 eV for holes and 0.1 for electrons, against a measured 1.2 and 2.8 (Supardan and colleagues, 2019)."], "against_photoemission": "This very pair wasn't compared. In the check's TiO₂ on GaN, the insulator's conduction edge over the channel's valence edge is 0.53 eV above one group's measured value, and the barrier for holes is 0.34 eV above one group's measured value. This design may miss by another amount.", "quench_ps": 14.1, "partly_crystallised": false, "strongest_bragg_peak_of_the_cations": 0.23, "barriers_ev": {"electrons": 0.529, "holes": 0.972}, "r2scan_gap_at_one_k_point_ev": 2.105, "largest_force_left_ev_angstrom": 0.519, "structure_from_learned_potential": {"lattice_angstrom": [[9.567, 5.524, 0.0], [-9.567, 5.524, 0.0], [0.0, 0.0, 45.834]], "sites_fractional": [["Ga", 0.0009, 0.5047, 0.6137], ["Ga", 0.1657, 0.835, 0.6123], ["Ga", 0.0033, 0.0011, 0.6124], ["Ga", 0.1662, 0.3361, 0.6119], ["Ga", 0.3307, 0.6678, 0.6117], ["Ga", 0.3368, 0.1712, 0.6126], ["Ga", 0.4979, 0.5044, 0.6125], ["Ga", 0.6659, 0.8355, 0.613], ["Ga", 0.4997, 0.0007, 0.6103], ["Ga", 0.6665, 0.3327, 0.6112], ["Ga", 0.8353, 0.6692, 0.6114], ["Ga", 0.8312, 0.1681, 0.6132], ["N", 0.1656, 0.6692, 0.5976], ["N", 0.3324, 0.0032, 0.5986], ["N", 0.1687, 0.1695, 0.5985], ["N", 0.3308, 0.5011, 0.5975], ["N", 0.4992, 0.8318, 0.5978], ["N", 0.5003, 0.3384, 0.5985], ["N", 0.667, 0.6694, 0.5989], ["N", 0.8355, 0.0017, 0.5993], ["N", 0.6672, 0.1674, 0.5969], ["N", 0.8333, 0.5009, 0.5987], ["N", 0.0012, 0.836, 0.5973], ["N", 0.9982, 0.3355, 0.5996], ["Ga", 0.1664, 0.6669, 0.5556], ["Ga", 0.3327, 0.0003, 0.5557], ["Ga", 0.1671, 0.167, 0.5558], ["Ga", 0.333, 0.5001, 0.5554], ["Ga", 0.4999, 0.8325, 0.5555], ["Ga", 0.4998, 0.3341, 0.5558], ["Ga", 0.6666, 0.6672, 0.5559], ["Ga", 0.8337, 0.0003, 0.5562], ["Ga", 0.6672, 0.1668, 0.5551], ["Ga", 0.8338, 0.5001, 0.5558], ["Ga", 0.0006, 0.834, 0.5553], ["Ga", 0.9996, 0.3338, 0.5563], ["N", 0.0, 0.5, 0.5415], ["N", 0.1667, 0.8333, 0.5415], ["N", 0.0, 0.0, 0.5415], ["N", 0.1667, 0.3333, 0.5415], ["N", 0.3333, 0.6667, 0.5415], ["N", 0.3333, 0.1667, 0.5415], ["N", 0.5, 0.5, 0.5415], ["N", 0.6667, 0.8333, 0.5415], ["N", 0.5, 0.0, 0.5415], ["N", 0.6667, 0.3333, 0.5415], ["N", 0.8333, 0.6667, 0.5415], ["N", 0.8333, 0.1667, 0.5415], ["Ga", 0.0, 0.5, 0.4988], ["Ga", 0.1667, 0.8333, 0.4988], ["Ga", 0.0, 0.0, 0.4988], ["Ga", 0.1667, 0.3333, 0.4988], ["Ga", 0.3333, 0.6667, 0.4988], ["Ga", 0.3333, 0.1667, 0.4988], ["Ga", 0.5, 0.5, 0.4988], ["Ga", 0.6667, 0.8333, 0.4988], ["Ga", 0.5, 0.0, 0.4988], ["Ga", 0.6667, 0.3333, 0.4988], ["Ga", 0.8333, 0.6667, 0.4988], ["Ga", 0.8333, 0.1667, 0.4988], ["N", 0.1667, 0.6667, 0.4849], ["N", 0.3333, 1.0, 0.4849], ["N", 0.1667, 0.1667, 0.4849], ["N", 0.3333, 0.5, 0.4849], ["N", 0.5, 0.8333, 0.4849], ["N", 0.5, 0.3333, 0.4849], ["N", 0.6667, 0.6667, 0.4849], ["N", 0.8333, 1.0, 0.4849], ["N", 0.6667, 0.1667, 0.4849], ["N", 0.8333, 0.5, 0.4849], ["N", 0.0, 0.8333, 0.4849], ["N", 1.0, 0.3333, 0.4849], ["Ga", 0.1667, 0.6667, 0.4422], ["Ga", 0.3333, 1.0, 0.4422], ["Ga", 0.1667, 0.1667, 0.4422], ["Ga", 0.3333, 0.5, 0.4422], ["Ga", 0.5, 0.8333, 0.4422], ["Ga", 0.5, 0.3333, 0.4422], ["Ga", 0.6667, 0.6667, 0.4422], ["Ga", 0.8333, 1.0, 0.4422], ["Ga", 0.6667, 0.1667, 0.4422], ["Ga", 0.8333, 0.5, 0.4422], ["Ga", 0.0, 0.8333, 0.4422], ["Ga", 1.0, 0.3333, 0.4422], ["N", 0.0, 0.5, 0.4282], ["N", 0.1667, 0.8333, 0.4282], ["N", 0.0, 0.0, 0.4282], ["N", 0.1667, 0.3333, 0.4282], ["N", 0.3333, 0.6667, 0.4282], ["N", 0.3333, 0.1667, 0.4282], ["N", 0.5, 0.5, 0.4282], ["N", 0.6667, 0.8333, 0.4282], ["N", 0.5, 0.0, 0.4282], ["N", 0.6667, 0.3333, 0.4282], ["N", 0.8333, 0.6667, 0.4282], ["N", 0.8333, 0.1667, 0.4282], ["Ga", 0.0, 0.5, 0.3855], ["Ga", 0.1667, 0.8333, 0.3855], ["Ga", 0.0, 0.0, 0.3855], ["Ga", 0.1667, 0.3333, 0.3855], ["Ga", 0.3333, 0.6667, 0.3855], ["Ga", 0.3333, 0.1667, 0.3855], ["Ga", 0.5, 0.5, 0.3855], ["Ga", 0.6667, 0.8333, 0.3855], ["Ga", 0.5, 0.0, 0.3855], ["Ga", 0.6667, 0.3333, 0.3855], ["Ga", 0.8333, 0.6667, 0.3855], ["Ga", 0.8333, 0.1667, 0.3855], ["N", 0.1667, 0.6667, 0.3715], ["N", 0.3333, 1.0, 0.3715], ["N", 0.1667, 0.1667, 0.3715], ["N", 0.3333, 0.5, 0.3715], ["N", 0.5, 0.8333, 0.3715], ["N", 0.5, 0.3333, 0.3715], ["N", 0.6667, 0.6667, 0.3715], ["N", 0.8333, 1.0, 0.3715], ["N", 0.6667, 0.1667, 0.3715], ["N", 0.8333, 0.5, 0.3715], ["N", 0.0, 0.8333, 0.3715], ["N", 1.0, 0.3333, 0.3715], ["H", 0.3333, 1.0, 0.3493], ["H", 0.1667, 0.1667, 0.3493], ["H", 0.3333, 0.5, 0.3493], ["H", 0.5, 0.8333, 0.3493], ["H", 0.6667, 0.6667, 0.3493], ["H", 0.6667, 0.1667, 0.3493], ["H", 0.8333, 0.5, 0.3493], ["H", 0.0, 0.8333, 0.3493], ["H", 1.0, 0.3333, 0.3493], ["Ga", 0.002, 0.5029, 0.0024], ["Ga", 0.1648, 0.8323, 0.0014], ["Ga", 0.9985, 0.9993, 0.9984], ["Ga", 0.1628, 0.3312, 0.0005], ["Ga", 0.3334, 0.6701, 0.0004], ["Ga", 0.3324, 0.1664, 0.002], ["Ga", 0.4974, 0.4973, 0.9996], ["Ga", 0.6722, 0.8336, 0.9995], ["Ga", 0.4997, 0.9984, 0.0014], ["Ga", 0.665, 0.333, 0.0016], ["Ga", 0.835, 0.6668, 0.9991], ["Ga", 0.8346, 0.1708, 0.0012], ["N", 0.1688, 0.6686, 0.0156], ["N", 0.3331, 0.999, 0.0143], ["N", 0.1632, 0.1653, 0.0145], ["N", 0.331, 0.5003, 0.0128], ["N", 0.5055, 0.8336, 0.0138], ["N", 0.4985, 0.3335, 0.0147], ["N", 0.666, 0.6631, 0.0132], ["N", 0.8352, 0.0034, 0.0135], ["N", 0.6649, 0.1653, 0.0151], ["N", 0.8324, 0.5006, 0.0141], ["N", 0.9982, 0.8346, 0.014], ["N", 0.0002, 0.3353, 0.0151], ["Ga", 0.1674, 0.6671, 0.0574], ["Ga", 0.3333, 0.9997, 0.0569], ["Ga", 0.1653, 0.166, 0.0567], ["Ga", 0.333, 0.5, 0.0562], ["Ga", 0.5014, 0.8334, 0.0566], ["Ga", 0.4999, 0.3337, 0.057], ["Ga", 0.6668, 0.666, 0.0561], ["Ga", 0.834, 0.0005, 0.0563], ["Ga", 0.6666, 0.1664, 0.0571], ["Ga", 0.8332, 0.5006, 0.0568], ["Ga", 0.9995, 0.8338, 0.0565], ["Ga", 0.0002, 0.3334, 0.0572], ["N", 0.0, 0.5, 0.0706], ["N", 0.1667, 0.8333, 0.0706], ["N", 0.0, 0.0, 0.0706], ["N", 0.1667, 0.3333, 0.0706], ["N", 0.3333, 0.6667, 0.0706], ["N", 0.3333, 0.1667, 0.0706], ["N", 0.5, 0.5, 0.0706], ["N", 0.6667, 0.8333, 0.0706], ["N", 0.5, 0.0, 0.0706], ["N", 0.6667, 0.3333, 0.0706], ["N", 0.8333, 0.6667, 0.0706], ["N", 0.8333, 0.1667, 0.0706], ["Ga", 0.0, 0.5, 0.1133], ["Ga", 0.1667, 0.8333, 0.1133], ["Ga", 0.0, 0.0, 0.1133], ["Ga", 0.1667, 0.3333, 0.1133], ["Ga", 0.3333, 0.6667, 0.1133], ["Ga", 0.3333, 0.1667, 0.1133], ["Ga", 0.5, 0.5, 0.1133], ["Ga", 0.6667, 0.8333, 0.1133], ["Ga", 0.5, 0.0, 0.1133], ["Ga", 0.6667, 0.3333, 0.1133], ["Ga", 0.8333, 0.6667, 0.1133], ["Ga", 0.8333, 0.1667, 0.1133], ["N", 0.1667, 0.6667, 0.1273], ["N", 0.3333, 1.0, 0.1273], ["N", 0.1667, 0.1667, 0.1273], ["N", 0.3333, 0.5, 0.1273], ["N", 0.5, 0.8333, 0.1273], ["N", 0.5, 0.3333, 0.1273], ["N", 0.6667, 0.6667, 0.1273], ["N", 0.8333, 1.0, 0.1273], ["N", 0.6667, 0.1667, 0.1273], ["N", 0.8333, 0.5, 0.1273], ["N", 0.0, 0.8333, 0.1273], ["N", 1.0, 0.3333, 0.1273], ["Ga", 0.1667, 0.6667, 0.17], ["Ga", 0.3333, 1.0, 0.17], ["Ga", 0.1667, 0.1667, 0.17], ["Ga", 0.3333, 0.5, 0.17], ["Ga", 0.5, 0.8333, 0.17], ["Ga", 0.5, 0.3333, 0.17], ["Ga", 0.6667, 0.6667, 0.17], ["Ga", 0.8333, 1.0, 0.17], ["Ga", 0.6667, 0.1667, 0.17], ["Ga", 0.8333, 0.5, 0.17], ["Ga", 0.0, 0.8333, 0.17], ["Ga", 1.0, 0.3333, 0.17], ["N", 0.0, 0.5, 0.184], ["N", 0.1667, 0.8333, 0.184], ["N", 0.0, 0.0, 0.184], ["N", 0.1667, 0.3333, 0.184], ["N", 0.3333, 0.6667, 0.184], ["N", 0.3333, 0.1667, 0.184], ["N", 0.5, 0.5, 0.184], ["N", 0.6667, 0.8333, 0.184], ["N", 0.5, 0.0, 0.184], ["N", 0.6667, 0.3333, 0.184], ["N", 0.8333, 0.6667, 0.184], ["N", 0.8333, 0.1667, 0.184], ["Ga", 0.0, 0.5, 0.2267], ["Ga", 0.1667, 0.8333, 0.2267], ["Ga", 0.0, 0.0, 0.2267], ["Ga", 0.1667, 0.3333, 0.2267], ["Ga", 0.3333, 0.6667, 0.2267], ["Ga", 0.3333, 0.1667, 0.2267], ["Ga", 0.5, 0.5, 0.2267], ["Ga", 0.6667, 0.8333, 0.2267], ["Ga", 0.5, 0.0, 0.2267], ["Ga", 0.6667, 0.3333, 0.2267], ["Ga", 0.8333, 0.6667, 0.2267], ["Ga", 0.8333, 0.1667, 0.2267], ["N", 0.1667, 0.6667, 0.2406], ["N", 0.3333, 1.0, 0.2406], ["N", 0.1667, 0.1667, 0.2406], ["N", 0.3333, 0.5, 0.2406], ["N", 0.5, 0.8333, 0.2406], ["N", 0.5, 0.3333, 0.2406], ["N", 0.6667, 0.6667, 0.2406], ["N", 0.8333, 1.0, 0.2406], ["N", 0.6667, 0.1667, 0.2406], ["N", 0.8333, 0.5, 0.2406], ["N", 0.0, 0.8333, 0.2406], ["N", 1.0, 0.3333, 0.2406], ["H", 0.3333, 1.0, 0.2629], ["H", 0.1667, 0.1667, 0.2629], ["H", 0.3333, 0.5, 0.2629], ["H", 0.5, 0.8333, 0.2629], ["H", 0.6667, 0.6667, 0.2629], ["H", 0.6667, 0.1667, 0.2629], ["H", 0.8333, 0.5, 0.2629], ["H", 0.0, 0.8333, 0.2629], ["H", 1.0, 0.3333, 0.2629], ["O", 0.0068, 0.0006, 0.9571], ["Ti", 0.342, 0.5252, 0.6746], ["Ti", 0.3338, 0.6915, 0.7267], ["O", 0.8283, 0.2038, 0.9615], ["Ti", 0.652, 0.0325, 0.6717], ["O", 0.8781, 0.6354, 0.7498], ["O", 0.0072, 0.9972, 0.7633], ["O", 0.1637, 0.8809, 0.8569], ["O", 0.5526, 0.4779, 0.7516], ["O", 0.7974, 0.1089, 0.7738], ["O", 0.1753, 0.3281, 0.6528], ["Ti", 0.7432, 0.2549, 0.7849], ["O", 0.2219, 0.9392, 0.7429], ["O", 0.4946, 0.8463, 0.8056], ["Ti", 0.2241, 0.2132, 0.8768], ["Ta", 0.4924, 0.4662, 0.9197], ["Ti", 0.4464, 0.8557, 0.8437], ["O", 0.741, 0.6269, 0.8004], ["O", 0.0711, 0.7915, 0.7895], ["Ti", 0.8636, 0.0141, 0.8621], ["O", 0.5441, 0.3413, 0.9072], ["O", 0.3505, 0.7185, 0.9615], ["O", 0.9479, 0.2608, 0.9088], ["O", 0.8702, 0.6825, 0.9586], ["O", 0.3249, 0.834, 0.7001], ["Ti", 0.1463, 0.672, 0.6743], ["O", 0.2073, 0.5639, 0.7017], ["O", 0.5087, 0.0069, 0.96], ["O", 0.5033, 0.0355, 0.8535], ["O", 0.7047, 0.8527, 0.7818], ["O", 0.2031, 0.7628, 0.9129], ["Ti", 0.3998, 0.9889, 0.721], ["O", 0.2879, 0.3179, 0.9131], ["Ti", 0.3465, 0.6353, 0.7973], ["O", 0.1921, 0.4712, 0.8078], ["O", 0.2121, 0.3585, 0.859], ["O", 0.7355, 0.3455, 0.7529], ["O", 0.8665, 0.1785, 0.8558], ["O", 0.2855, 0.2452, 0.7554], ["O", 0.1904, 0.5071, 0.9166], ["Ti", 0.034, 0.3835, 0.937], ["O", 0.9916, 0.7925, 0.9121], ["Ti", 0.5197, 0.237, 0.6788], ["Ti", 0.1757, 0.9029, 0.8953], ["Ti", 0.1689, 0.0785, 0.7409], ["O", 0.857, 0.6999, 0.6508], ["O", 0.3891, 0.0264, 0.9053], ["O", 0.1242, 0.3006, 0.9601], ["O", 0.471, 0.9032, 0.7454], ["Ti", 0.597, 0.7621, 0.8926], ["O", 0.7298, 0.8329, 0.9614], ["O", 0.2986, 0.6451, 0.6517], ["O", 0.475, 0.5313, 0.6516], ["Ti", 0.8734, 0.3493, 0.8847], ["O", 0.1587, 0.8104, 0.9619], ["O", 0.8411, 0.9139, 0.8274], ["O", 0.5707, 0.3877, 0.7], ["Ti", 0.0746, 0.7486, 0.7482], ["O", 0.3749, 0.2053, 0.8632], ["O", 0.0429, 0.0091, 0.6528], ["O", 0.6892, 0.6274, 0.8525], ["O", 0.5683, 0.1125, 0.6995], ["Ti", 0.171, 0.1598, 0.9418], ["O", 0.337, 0.7077, 0.8686], ["Ta", 0.7166, 0.5008, 0.7669], ["Ti", 0.8902, 0.0113, 0.788], ["O", 0.0194, 0.5183, 0.9624], ["O", 0.6415, 0.3056, 0.6502], ["O", 0.3072, 0.3622, 0.699], ["O", 0.0459, 0.0819, 0.8652], ["O", 0.3428, 0.1858, 0.6547], ["O", 0.5033, 0.9923, 0.6497], ["O", 0.6913, 0.3878, 0.8037], ["Ti", 0.243, 0.5258, 0.8794], ["O", 0.0166, 0.5335, 0.6536], ["O", 0.4732, 0.6613, 0.7024], ["O", 0.6653, 0.654, 0.917], ["O", 0.678, 0.9413, 0.7053], ["O", 0.4814, 0.4801, 0.9596], ["O", 0.6777, 0.1923, 0.9054], ["Ti", 0.6651, 0.7907, 0.6902], ["O", 0.7115, 0.3535, 0.8627], ["O", 0.0448, 0.7318, 0.7023], ["O", 0.1698, 0.0639, 0.9079], ["O", 0.2595, 0.7368, 0.8198], ["Ti", 0.378, 0.8437, 0.9351], ["O", 0.9377, 0.6092, 0.8382], ["Ti", 0.0262, 0.676, 0.9379], ["O", 0.9282, 0.4814, 0.9122], ["Ti", 0.6656, 0.1755, 0.9452], ["O", 0.5792, 0.0981, 0.7892], ["O", 0.1509, 0.8208, 0.6525], ["O", 0.8336, 0.8078, 0.6993], ["Ti", 0.6043, 0.9535, 0.7746], ["O", 0.1772, 0.6713, 0.7507], ["Ti", 0.4198, 0.3426, 0.7255], ["Ti", 0.8332, 0.8138, 0.9345], ["O", 0.4811, 0.6154, 0.816], ["O", 0.9056, 0.3466, 0.8078], ["O", 0.5174, 0.8382, 0.9146], ["Ti", 0.7531, 0.5133, 0.8371], ["O", 0.0476, 0.4508, 0.8633], ["O", 0.6602, 0.8576, 0.6536], ["O", 0.3704, 0.1516, 0.7138], ["O", 0.1025, 0.0892, 0.7053], ["Ta", 0.5185, 0.1773, 0.8806], ["Ti", 0.6709, 0.7242, 0.8199], ["Ti", 0.1834, 0.1825, 0.6714], ["O", 0.3048, 0.1665, 0.9626], ["Ta", 0.0398, 0.328, 0.8279], ["O", 0.8058, 0.1524, 0.6531], ["Ti", 0.1063, 0.7561, 0.8247], ["Ti", 0.9744, 0.8193, 0.6759], ["O", 0.3843, 0.6293, 0.7598], ["O", 0.4405, 0.5678, 0.8915], ["O", 0.6466, 0.3079, 0.9619], ["O", 0.0204, 0.1698, 0.8091], ["O", 0.6117, 0.8434, 0.8563], ["O", 0.7969, 0.9038, 0.8989]]}, "structure_after_r2scan": {"lattice_angstrom": [[9.567, 5.524, 0.0], [-9.567, 5.524, 0.0], [0.0, 0.0, 45.834]], "sites_fractional": [["Ga", 0.9998, 0.503, 0.6134], ["Ga", 0.1649, 0.8331, 0.6124], ["Ga", 0.0019, 0.9994, 0.6115], ["Ga", 0.1654, 0.3336, 0.6115], ["Ga", 0.3292, 0.6654, 0.6116], ["Ga", 0.3351, 0.1687, 0.612], ["Ga", 0.4968, 0.5027, 0.6124], ["Ga", 0.6647, 0.8337, 0.6126], ["Ga", 0.4993, 0.9996, 0.6103], ["Ga", 0.6652, 0.3312, 0.6112], ["Ga", 0.8356, 0.6693, 0.6116], ["Ga", 0.8299, 0.1659, 0.6131], ["N", 0.1646, 0.6677, 0.5975], ["N", 0.3318, 0.0013, 0.5984], ["N", 0.1681, 0.1679, 0.5979], ["N", 0.3301, 0.4995, 0.5973], ["N", 0.4979, 0.8305, 0.5978], ["N", 0.4992, 0.3367, 0.5985], ["N", 0.6663, 0.6679, 0.5989], ["N", 0.8338, 0.0, 0.599], ["N", 0.6667, 0.1661, 0.5969], ["N", 0.8321, 0.5, 0.5988], ["N", 0.0013, 0.8347, 0.5971], ["N", 0.9973, 0.3336, 0.5995], ["Ga", 0.1664, 0.6669, 0.5556], ["Ga", 0.3326, 0.9999, 0.5557], ["Ga", 0.167, 0.1669, 0.5555], ["Ga", 0.3329, 0.5, 0.5553], ["Ga", 0.4996, 0.8324, 0.5555], ["Ga", 0.4998, 0.334, 0.5557], ["Ga", 0.6666, 0.667, 0.556], ["Ga", 0.8334, 0.0001, 0.5561], ["Ga", 0.6671, 0.1666, 0.5551], ["Ga", 0.8336, 0.5002, 0.5559], ["Ga", 0.0006, 0.8337, 0.5553], ["Ga", 0.9994, 0.3336, 0.5562], ["N", 0.0, 0.5, 0.5415], ["N", 0.1667, 0.8333, 0.5415], ["N", 0.0, 0.0, 0.5415], ["N", 0.1667, 0.3333, 0.5415], ["N", 0.3333, 0.6667, 0.5415], ["N", 0.3333, 0.1667, 0.5415], ["N", 0.5, 0.5, 0.5415], ["N", 0.6667, 0.8333, 0.5415], ["N", 0.5, 0.0, 0.5415], ["N", 0.6667, 0.3333, 0.5415], ["N", 0.8333, 0.6667, 0.5415], ["N", 0.8333, 0.1667, 0.5415], ["Ga", 0.0, 0.5, 0.4988], ["Ga", 0.1667, 0.8333, 0.4988], ["Ga", 0.0, 0.0, 0.4988], ["Ga", 0.1667, 0.3333, 0.4988], ["Ga", 0.3333, 0.6667, 0.4988], ["Ga", 0.3333, 0.1667, 0.4988], ["Ga", 0.5, 0.5, 0.4988], ["Ga", 0.6667, 0.8333, 0.4988], ["Ga", 0.5, 0.0, 0.4988], ["Ga", 0.6667, 0.3333, 0.4988], ["Ga", 0.8333, 0.6667, 0.4988], ["Ga", 0.8333, 0.1667, 0.4988], ["N", 0.1667, 0.6667, 0.4849], ["N", 0.3333, 1.0, 0.4849], ["N", 0.1667, 0.1667, 0.4849], ["N", 0.3333, 0.5, 0.4849], ["N", 0.5, 0.8333, 0.4849], ["N", 0.5, 0.3333, 0.4849], ["N", 0.6667, 0.6667, 0.4849], ["N", 0.8333, 1.0, 0.4849], ["N", 0.6667, 0.1667, 0.4849], ["N", 0.8333, 0.5, 0.4849], ["N", 0.0, 0.8333, 0.4849], ["N", 1.0, 0.3333, 0.4849], ["Ga", 0.1667, 0.6667, 0.4422], ["Ga", 0.3333, 1.0, 0.4422], ["Ga", 0.1667, 0.1667, 0.4422], ["Ga", 0.3333, 0.5, 0.4422], ["Ga", 0.5, 0.8333, 0.4422], ["Ga", 0.5, 0.3333, 0.4422], ["Ga", 0.6667, 0.6667, 0.4422], ["Ga", 0.8333, 1.0, 0.4422], ["Ga", 0.6667, 0.1667, 0.4422], ["Ga", 0.8333, 0.5, 0.4422], ["Ga", 0.0, 0.8333, 0.4422], ["Ga", 1.0, 0.3333, 0.4422], ["N", 0.0, 0.5, 0.4282], ["N", 0.1667, 0.8333, 0.4282], ["N", 0.0, 0.0, 0.4282], ["N", 0.1667, 0.3333, 0.4282], ["N", 0.3333, 0.6667, 0.4282], ["N", 0.3333, 0.1667, 0.4282], ["N", 0.5, 0.5, 0.4282], ["N", 0.6667, 0.8333, 0.4282], ["N", 0.5, 0.0, 0.4282], ["N", 0.6667, 0.3333, 0.4282], ["N", 0.8333, 0.6667, 0.4282], ["N", 0.8333, 0.1667, 0.4282], ["Ga", 0.0, 0.5, 0.3855], ["Ga", 0.1667, 0.8333, 0.3855], ["Ga", 0.0, 0.0, 0.3855], ["Ga", 0.1667, 0.3333, 0.3855], ["Ga", 0.3333, 0.6667, 0.3855], ["Ga", 0.3333, 0.1667, 0.3855], ["Ga", 0.5, 0.5, 0.3855], ["Ga", 0.6667, 0.8333, 0.3855], ["Ga", 0.5, 0.0, 0.3855], ["Ga", 0.6667, 0.3333, 0.3855], ["Ga", 0.8333, 0.6667, 0.3855], ["Ga", 0.8333, 0.1667, 0.3855], ["N", 0.1667, 0.6667, 0.3715], ["N", 0.3333, 1.0, 0.3715], ["N", 0.1667, 0.1667, 0.3715], ["N", 0.3333, 0.5, 0.3715], ["N", 0.5, 0.8333, 0.3715], ["N", 0.5, 0.3333, 0.3715], ["N", 0.6667, 0.6667, 0.3715], ["N", 0.8333, 1.0, 0.3715], ["N", 0.6667, 0.1667, 0.3715], ["N", 0.8333, 0.5, 0.3715], ["N", 0.0, 0.8333, 0.3715], ["N", 1.0, 0.3333, 0.3715], ["H", 0.3333, 1.0, 0.3493], ["H", 0.1667, 0.1667, 0.3493], ["H", 0.3333, 0.5, 0.3493], ["H", 0.5, 0.8333, 0.3493], ["H", 0.6667, 0.6667, 0.3493], ["H", 0.6667, 0.1667, 0.3493], ["H", 0.8333, 0.5, 0.3493], ["H", 0.0, 0.8333, 0.3493], ["H", 1.0, 0.3333, 0.3493], ["Ga", 0.0037, 0.5018, 0.0014], ["Ga", 0.1679, 0.8341, 0.0036], ["Ga", 0.0002, 0.9969, 0.9983], ["Ga", 0.165, 0.3292, 0.0003], ["Ga", 0.3365, 0.673, 0.9995], ["Ga", 0.3342, 0.1655, 0.0014], ["Ga", 0.4982, 0.4956, 0.9991], ["Ga", 0.6735, 0.8321, 0.9983], ["Ga", 0.5053, 0.0012, 0.9988], ["Ga", 0.6672, 0.3337, 0.0012], ["Ga", 0.8362, 0.6657, 0.0003], ["Ga", 0.8358, 0.1692, 0.0016], ["N", 0.1701, 0.6675, 0.0154], ["N", 0.3395, 0.0008, 0.014], ["N", 0.1653, 0.1634, 0.0144], ["N", 0.3328, 0.5013, 0.0123], ["N", 0.5092, 0.8365, 0.0131], ["N", 0.4999, 0.3326, 0.0145], ["N", 0.6662, 0.6622, 0.013], ["N", 0.8364, 0.0012, 0.0131], ["N", 0.6675, 0.1664, 0.0145], ["N", 0.8353, 0.4999, 0.0143], ["N", 0.999, 0.8339, 0.015], ["N", 0.0025, 0.3349, 0.0148], ["Ga", 0.1674, 0.6664, 0.0573], ["Ga", 0.3352, 0.0006, 0.0568], ["Ga", 0.1656, 0.1657, 0.0566], ["Ga", 0.3332, 0.5004, 0.0558], ["Ga", 0.5018, 0.8343, 0.056], ["Ga", 0.5, 0.3336, 0.0568], ["Ga", 0.6665, 0.6661, 0.056], ["Ga", 0.834, 0.9999, 0.0561], ["Ga", 0.6663, 0.1662, 0.0567], ["Ga", 0.8337, 0.5003, 0.0568], ["Ga", 0.9993, 0.8339, 0.057], ["Ga", 0.0006, 0.3338, 0.057], ["N", 0.0, 0.5, 0.0706], ["N", 0.1667, 0.8333, 0.0706], ["N", 0.0, 0.0, 0.0706], ["N", 0.1667, 0.3333, 0.0706], ["N", 0.3333, 0.6667, 0.0706], ["N", 0.3333, 0.1667, 0.0706], ["N", 0.5, 0.5, 0.0706], ["N", 0.6667, 0.8333, 0.0706], ["N", 0.5, 0.0, 0.0706], ["N", 0.6667, 0.3333, 0.0706], ["N", 0.8333, 0.6667, 0.0706], ["N", 0.8333, 0.1667, 0.0706], ["Ga", 0.0, 0.5, 0.1133], ["Ga", 0.1667, 0.8333, 0.1133], ["Ga", 0.0, 0.0, 0.1133], ["Ga", 0.1667, 0.3333, 0.1133], ["Ga", 0.3333, 0.6667, 0.1133], ["Ga", 0.3333, 0.1667, 0.1133], ["Ga", 0.5, 0.5, 0.1133], ["Ga", 0.6667, 0.8333, 0.1133], ["Ga", 0.5, 0.0, 0.1133], ["Ga", 0.6667, 0.3333, 0.1133], ["Ga", 0.8333, 0.6667, 0.1133], ["Ga", 0.8333, 0.1667, 0.1133], ["N", 0.1667, 0.6667, 0.1273], ["N", 0.3333, 1.0, 0.1273], ["N", 0.1667, 0.1667, 0.1273], ["N", 0.3333, 0.5, 0.1273], ["N", 0.5, 0.8333, 0.1273], ["N", 0.5, 0.3333, 0.1273], ["N", 0.6667, 0.6667, 0.1273], ["N", 0.8333, 1.0, 0.1273], ["N", 0.6667, 0.1667, 0.1273], ["N", 0.8333, 0.5, 0.1273], ["N", 0.0, 0.8333, 0.1273], ["N", 1.0, 0.3333, 0.1273], ["Ga", 0.1667, 0.6667, 0.17], ["Ga", 0.3333, 1.0, 0.17], ["Ga", 0.1667, 0.1667, 0.17], ["Ga", 0.3333, 0.5, 0.17], ["Ga", 0.5, 0.8333, 0.17], ["Ga", 0.5, 0.3333, 0.17], ["Ga", 0.6667, 0.6667, 0.17], ["Ga", 0.8333, 1.0, 0.17], ["Ga", 0.6667, 0.1667, 0.17], ["Ga", 0.8333, 0.5, 0.17], ["Ga", 0.0, 0.8333, 0.17], ["Ga", 1.0, 0.3333, 0.17], ["N", 0.0, 0.5, 0.184], ["N", 0.1667, 0.8333, 0.184], ["N", 0.0, 0.0, 0.184], ["N", 0.1667, 0.3333, 0.184], ["N", 0.3333, 0.6667, 0.184], ["N", 0.3333, 0.1667, 0.184], ["N", 0.5, 0.5, 0.184], ["N", 0.6667, 0.8333, 0.184], ["N", 0.5, 0.0, 0.184], ["N", 0.6667, 0.3333, 0.184], ["N", 0.8333, 0.6667, 0.184], ["N", 0.8333, 0.1667, 0.184], ["Ga", 0.0, 0.5, 0.2267], ["Ga", 0.1667, 0.8333, 0.2267], ["Ga", 0.0, 0.0, 0.2267], ["Ga", 0.1667, 0.3333, 0.2267], ["Ga", 0.3333, 0.6667, 0.2267], ["Ga", 0.3333, 0.1667, 0.2267], ["Ga", 0.5, 0.5, 0.2267], ["Ga", 0.6667, 0.8333, 0.2267], ["Ga", 0.5, 0.0, 0.2267], ["Ga", 0.6667, 0.3333, 0.2267], ["Ga", 0.8333, 0.6667, 0.2267], ["Ga", 0.8333, 0.1667, 0.2267], ["N", 0.1667, 0.6667, 0.2406], ["N", 0.3333, 1.0, 0.2406], ["N", 0.1667, 0.1667, 0.2406], ["N", 0.3333, 0.5, 0.2406], ["N", 0.5, 0.8333, 0.2406], ["N", 0.5, 0.3333, 0.2406], ["N", 0.6667, 0.6667, 0.2406], ["N", 0.8333, 1.0, 0.2406], ["N", 0.6667, 0.1667, 0.2406], ["N", 0.8333, 0.5, 0.2406], ["N", 0.0, 0.8333, 0.2406], ["N", 1.0, 0.3333, 0.2406], ["H", 0.3333, 1.0, 0.2629], ["H", 0.1667, 0.1667, 0.2629], ["H", 0.3333, 0.5, 0.2629], ["H", 0.5, 0.8333, 0.2629], ["H", 0.6667, 0.6667, 0.2629], ["H", 0.6667, 0.1667, 0.2629], ["H", 0.8333, 0.5, 0.2629], ["H", 0.0, 0.8333, 0.2629], ["H", 1.0, 0.3333, 0.2629], ["O", 0.0028, 0.9872, 0.9571], ["Ti", 0.3304, 0.5101, 0.6736], ["Ti", 0.3265, 0.6723, 0.7261], ["O", 0.8361, 0.2017, 0.9616], ["Ti", 0.649, 0.023, 0.6716], ["O", 0.8702, 0.6101, 0.7492], ["O", 0.9888, 0.9593, 0.7615], ["O", 0.1611, 0.8443, 0.8577], ["O", 0.5442, 0.4402, 0.752], ["O", 0.7844, 0.0712, 0.7736], ["O", 0.1752, 0.3211, 0.6522], ["Ti", 0.7391, 0.2226, 0.7844], ["O", 0.2192, 0.9207, 0.7443], ["O", 0.4671, 0.8099, 0.8052], ["Ti", 0.2239, 0.1846, 0.8763], ["Ta", 0.491, 0.4373, 0.9201], ["Ti", 0.4286, 0.811, 0.8442], ["O", 0.7286, 0.5907, 0.8002], ["O", 0.0639, 0.7644, 0.7906], ["Ti", 0.8718, 0.9695, 0.8607], ["O", 0.5381, 0.307, 0.9074], ["O", 0.3596, 0.735, 0.9616], ["O", 0.9638, 0.2122, 0.9095], ["O", 0.869, 0.6759, 0.9601], ["O", 0.3211, 0.8211, 0.6996], ["Ti", 0.1399, 0.6678, 0.6742], ["O", 0.2006, 0.5502, 0.7005], ["O", 0.5328, 0.0238, 0.9575], ["O", 0.4887, 0.9932, 0.8535], ["O", 0.6843, 0.8166, 0.7836], ["O", 0.2058, 0.7489, 0.9164], ["Ti", 0.3962, 0.9723, 0.7214], ["O", 0.2847, 0.2994, 0.9118], ["Ti", 0.3285, 0.5972, 0.796], ["O", 0.1761, 0.4256, 0.8048], ["O", 0.2064, 0.3255, 0.8574], ["O", 0.7399, 0.3186, 0.7524], ["O", 0.8543, 0.1242, 0.8564], ["O", 0.2652, 0.2196, 0.7539], ["O", 0.1688, 0.4815, 0.9166], ["Ti", 0.0166, 0.35, 0.9376], ["O", 0.9926, 0.7732, 0.913], ["Ti", 0.5122, 0.2175, 0.6779], ["Ti", 0.177, 0.883, 0.896], ["Ti", 0.1558, 0.0502, 0.7402], ["O", 0.8611, 0.7068, 0.6506], ["O", 0.3812, 0.996, 0.9057], ["O", 0.124, 0.2863, 0.9607], ["O", 0.4622, 0.8774, 0.7453], ["Ti", 0.5921, 0.7302, 0.8923], ["O", 0.7225, 0.8211, 0.9597], ["O", 0.294, 0.6355, 0.6512], ["O", 0.4699, 0.5231, 0.6515], ["Ti", 0.8622, 0.2638, 0.8857], ["O", 0.1578, 0.8266, 0.9641], ["O", 0.833, 0.8659, 0.8267], ["O", 0.5549, 0.3675, 0.6986], ["Ti", 0.0667, 0.7305, 0.7493], ["O", 0.3698, 0.1715, 0.862], ["O", 0.039, 0.0083, 0.6515], ["O", 0.6685, 0.5804, 0.852], ["O", 0.5629, 0.0984, 0.7003], ["Ti", 0.1658, 0.1447, 0.9416], ["O", 0.3141, 0.6634, 0.869], ["Ta", 0.7115, 0.4688, 0.7663], ["Ti", 0.8743, 0.9704, 0.7877], ["O", 0.0244, 0.5173, 0.9611], ["O", 0.6354, 0.2962, 0.65], ["O", 0.2932, 0.3409, 0.6989], ["O", 0.0558, 0.0452, 0.8618], ["O", 0.3367, 0.1757, 0.654], ["O", 0.5018, 0.9937, 0.6498], ["O", 0.6838, 0.3535, 0.8024], ["Ti", 0.2345, 0.4861, 0.8814], ["O", 0.0119, 0.5302, 0.6532], ["O", 0.4646, 0.6459, 0.702], ["O", 0.6624, 0.6269, 0.9171], ["O", 0.6693, 0.9274, 0.7052], ["O", 0.4763, 0.4623, 0.9594], ["O", 0.6646, 0.1375, 0.9027], ["Ti", 0.6554, 0.7776, 0.6896], ["O", 0.6866, 0.3034, 0.8599], ["O", 0.0414, 0.7277, 0.7022], ["O", 0.1672, 0.0446, 0.9081], ["O", 0.2346, 0.6842, 0.82], ["Ti", 0.3997, 0.8559, 0.9326], ["O", 0.9238, 0.5724, 0.8381], ["Ti", 0.0437, 0.6846, 0.9425], ["O", 0.8686, 0.3702, 0.9177], ["Ti", 0.6925, 0.204, 0.9418], ["O", 0.5698, 0.0698, 0.7892], ["O", 0.1521, 0.8179, 0.6525], ["O", 0.824, 0.7975, 0.6994], ["Ti", 0.5886, 0.9221, 0.7757], ["O", 0.1666, 0.6505, 0.7498], ["Ti", 0.4064, 0.318, 0.7251], ["Ti", 0.8294, 0.793, 0.9352], ["O", 0.4635, 0.578, 0.8143], ["O", 0.8932, 0.3047, 0.8093], ["O", 0.5172, 0.8174, 0.9118], ["Ti", 0.7395, 0.4745, 0.8362], ["O", 0.0268, 0.3952, 0.8642], ["O", 0.6524, 0.8495, 0.6532], ["O", 0.3607, 0.1308, 0.7134], ["O", 0.0938, 0.0485, 0.7031], ["Ta", 0.5203, 0.1504, 0.8777], ["Ti", 0.6524, 0.6823, 0.8201], ["Ti", 0.1807, 0.172, 0.6714], ["O", 0.3036, 0.1566, 0.9619], ["Ta", 0.0348, 0.2908, 0.8278], ["O", 0.8025, 0.1437, 0.653], ["Ti", 0.0939, 0.7204, 0.8258], ["Ti", 0.9733, 0.8231, 0.6773], ["O", 0.3695, 0.5992, 0.7586], ["O", 0.4363, 0.54, 0.8923], ["O", 0.6612, 0.3229, 0.9613], ["O", 0.0031, 0.1265, 0.8091], ["O", 0.5903, 0.7904, 0.8543], ["O", 0.7961, 0.8681, 0.8963]]}, "definitions": "The barrier for holes is the channel's valence edge less the insulator's, and that for electrons is the insulator's conduction edge less the channel's. By our own rule, the glass's valence edge passes over one filled level for every 20 anions, which in oxides usually puts it 0.2 to 0.7 eV under the highest, and with nitrogen can put it further. Its conduction edge passes over up to as many empty levels that are spread over fewer than ten atoms.", "run_times": ["r²SCAN and HSE06 on the channel's crystal (4 atoms): 11 s on 16 vCPUs (Intel Xeon).", "melt, quench and vibrations of the glass with PET-MAD, 6 runs (107 atoms): 2,342 to 2,543 s each on 4 vCPUs (AMD EPYC).", "r²SCAN relaxation of the glass in the DFT code, 6 runs (107 atoms): 296 to 766 s each on 16 vCPUs (AMD EPYC).", "levels of the glass in the DFT code, once with HSE06 and twice with dielectric-dependent PBE0, 6 runs (107 atoms): 340 to 568 s each on 16 vCPUs (AMD EPYC, Intel Xeon).", "melt and quench of the insulator on the channel with PET-MAD, 10 runs (287 atoms): 1,378 to 2,282 s each on 16 vCPUs (AMD EPYC).", "r²SCAN relaxation of the stack in the DFT code, 10 runs (377 atoms): 368 to 902 s each on 16 vCPUs (AMD EPYC, Intel Xeon)."]}